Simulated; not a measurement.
{"series": "added N (1/4 for each (1×1) cell), on bare fcc (100) faces of the class: metal", "what_changes": "the material, and with it the slab's cell and thickness", "about": "These values are gathered from the members' own records, and the series may have further members that aren't given here. A pair of members is compared in the methods that have both. The methods disagree on it if two put it in opposite orders, each by more than any stated margin, and it's otherwise too close to tell if one is within that margin. Signs are counted likewise. A percentage is null where the mean size is within the margin. Agreement between methods doesn't show that they're right.", "quantities": [{"quantity": "the mean energy of 1/2 N₂(g) → N(surface), in eV", "methods_and_checks": [{"for": ["bare Ag(100), at 3.0 per nm²", "bare Al(100), at 3.1 per nm²", "bare Au(100), at 3.0 per nm²", "bare Cu(100), at 3.9 per nm²", "bare Ir(100), at 3.4 per nm²", "bare Rh(100), at 3.5 per nm²"], "about": "r²SCAN+rVV10, on the lowest structures that a search on learned potentials and DFT's relaxations found. A mean or a change counts from the starting surface. RPBE and rev-vdW-DF2 are single points on the r²SCAN+rVV10 structures and lattice, and of those only rev-vdW-DF2 has dispersion. The cell keeps the untreated lattice, so a modified layer can be strained. Energies have no zero-point, thermal or spin–orbit terms, and none is a barrier. Against measurements, r²SCAN+rVV10 overbound atoms on metals by a mean 12% of their bonds (28% for halogens), where RPBE erred by 5%, and its shifts of levels were off by 38%. Both missed our marks."}, {"for": ["bare Ni(100), at 4.2 per nm²"], "about": "r²SCAN+rVV10, on the lowest structures that a search on learned potentials and DFT's relaxations found. A mean or a change counts from the starting surface. The cell keeps the untreated lattice, so a modified layer can be strained. Energies have no zero-point, thermal or spin–orbit terms, and none is a barrier. Against measurements, r²SCAN+rVV10 overbound atoms on metals by a mean 12% of their bonds (28% for halogens), where RPBE erred by 5%, and its shifts of levels were off by 38%. Both missed our marks."}], "members": [{"member": "bare Ag(100), at 3.0 per nm²", "note": "The added atoms lie on the surface, and break none of its back bonds.", "r²SCAN+rVV10": 1.99, "RPBE": 2.57, "rev-vdW-DF2": 2.09}, {"member": "bare Al(100), at 3.1 per nm²", "note": "Back bonds broken in the cell: 10. Added atoms that lie beneath a neighbour: 2. Atoms other than H, N, O, S and halogens that lie over 1.2 Å from the starting places that they best match: 4 Al (up to 1.7 Å). New bonds among the surface's own atoms: 3 Al–Al.", "r²SCAN+rVV10": -1.71, "RPBE": -1.07, "rev-vdW-DF2": -1.64}, {"member": "bare Au(100), at 3.0 per nm²", "note": "Back bonds broken in the cell: 8. Added atoms that lie beneath a neighbour: 0. Its own record lists a doubt.", "r²SCAN+rVV10": 2.15, "RPBE": 2.52, "rev-vdW-DF2": 2.13}, {"member": "bare Cu(100), at 3.9 per nm²", "note": "The added atoms lie on the surface, and break none of its back bonds.", "r²SCAN+rVV10": 0.06, "RPBE": 0.85, "rev-vdW-DF2": 0.34}, {"member": "bare Ir(100), at 3.4 per nm²", "note": "Back bonds broken in the cell: 8. Added atoms that lie beneath a neighbour: 0. Atoms other than H, N, O, S and halogens that lie over 1.2 Å from the starting places that they best match: 4 Ir (up to 1.5 Å). New bonds among the surface's own atoms: 2 Ir–Ir.", "r²SCAN+rVV10": -0.38, "RPBE": 0.09, "rev-vdW-DF2": -0.28}, {"member": "bare Ni(100), at 4.2 per nm²", "note": "The added atoms lie on the surface, and break none of its back bonds. Its own record lists a doubt.", "r²SCAN+rVV10": -1.18, "RPBE": -0.57, "rev-vdW-DF2": -1.11}, {"member": "bare Rh(100), at 3.5 per nm²", "note": "The added atoms lie on the surface, and break none of its back bonds. Its own record lists a doubt.", "r²SCAN+rVV10": -0.71, "RPBE": -0.13, "rev-vdW-DF2": -0.59}], "agreement": {"margin": 0.03, "RPBE against r²SCAN+rVV10": {"on_each_member's_sign": {"agree": 6, "disagree": 1}, "on_each_pair's_order": {"agree": 20, "disagree": 1}, "mean_difference": 0.577, "mean_absolute_difference_as_percent_of_the_mean_size": 49.4, "mean_absolute_difference_in_changes_between_members_as_percent_of_their_mean_size": 8.7}, "rev-vdW-DF2 against r²SCAN+rVV10": {"on_each_member's_sign": {"agree": 7, "disagree": 0}, "on_each_pair's_order": {"agree": 21, "disagree": 0}, "mean_difference": 0.103, "mean_absolute_difference_as_percent_of_the_mean_size": 9.3, "mean_absolute_difference_in_changes_between_members_as_percent_of_their_mean_size": 5.5}}}, {"quantity": "the change of the work function, in eV", "methods_and_checks": [{"for": ["bare Ag(100), at 3.0 per nm²", "bare Cu(100), at 3.9 per nm²", "bare Rh(100), at 3.5 per nm²"], "about": "r²SCAN+rVV10, on the lowest structures that a search on learned potentials and DFT's relaxations found. A mean or a change counts from the starting surface. RPBE and rev-vdW-DF2 are single points on the r²SCAN+rVV10 structures and lattice, and of those only rev-vdW-DF2 has dispersion. The cell keeps the untreated lattice, so a modified layer can be strained. Energies have no zero-point, thermal or spin–orbit terms, and none is a barrier. Against measurements, r²SCAN+rVV10 overbound atoms on metals by a mean 12% of their bonds (28% for halogens), where RPBE erred by 5%, and its shifts of levels were off by 38%. Both missed our marks."}, {"for": ["bare Al(100), at 3.1 per nm²", "bare Au(100), at 3.0 per nm²", "bare Ir(100), at 3.4 per nm²"], "about": "r²SCAN+rVV10, on the lowest structures that a search on learned potentials and DFT's relaxations found. A mean or a change counts from the starting surface. RPBE and rev-vdW-DF2 are single points on the r²SCAN+rVV10 structures and lattice, and of those only rev-vdW-DF2 has dispersion. The cell keeps the untreated lattice, so a modified layer can be strained. Energies have no zero-point, thermal or spin–orbit terms, and none is a barrier. Against measurements, r²SCAN+rVV10 overbound atoms on metals by a mean 12% of their bonds (28% for halogens), where RPBE erred by 5%, and its shifts of levels were off by 38%. Both missed our marks. A rebuilt layer's shift of levels depends on the structure that its search ended in, which all the methods share. In 76 such layers a second search moved it by a mean 22% (0.24 eV) in r²SCAN+rVV10, and by up to 2 eV, with a change of sign. It moved 78 plain overlayers' shifts by a mean 4%, and seven of those by 0.05 to 0.5 eV."}, {"for": ["bare Ni(100), at 4.2 per nm²"], "about": "r²SCAN+rVV10, on the lowest structures that a search on learned potentials and DFT's relaxations found. A mean or a change counts from the starting surface. The cell keeps the untreated lattice, so a modified layer can be strained. Energies have no zero-point, thermal or spin–orbit terms, and none is a barrier. Against measurements, r²SCAN+rVV10 overbound atoms on metals by a mean 12% of their bonds (28% for halogens), where RPBE erred by 5%, and its shifts of levels were off by 38%. Both missed our marks."}], "members": [{"member": "bare Ag(100), at 3.0 per nm²", "r²SCAN+rVV10": 0.34, "RPBE": 0.31, "rev-vdW-DF2": 0.31}, {"member": "bare Al(100), at 3.1 per nm²", "r²SCAN+rVV10": -0.14, "RPBE": -0.14, "rev-vdW-DF2": -0.1}, {"member": "bare Au(100), at 3.0 per nm²", "note": "Its own record lists a doubt.", "r²SCAN+rVV10": 0.26, "RPBE": 0.24, "rev-vdW-DF2": 0.22}, {"member": "bare Cu(100), at 3.9 per nm²", "r²SCAN+rVV10": 0.18, "RPBE": 0.15, "rev-vdW-DF2": 0.17}, {"member": "bare Ir(100), at 3.4 per nm²", "r²SCAN+rVV10": -0.14, "RPBE": -0.11, "rev-vdW-DF2": -0.11}, {"member": "bare Ni(100), at 4.2 per nm²", "note": "Its own record lists a doubt.", "r²SCAN+rVV10": 0.22, "RPBE": 0.22, "rev-vdW-DF2": 0.25}, {"member": "bare Rh(100), at 3.5 per nm²", "note": "Its own record lists a doubt.", "r²SCAN+rVV10": 0.17, "RPBE": 0.16, "rev-vdW-DF2": 0.15}], "agreement": {"margin": 0.03, "RPBE against r²SCAN+rVV10": {"on_each_member's_sign": {"agree": 7, "disagree": 0}, "on_each_pair's_order": {"agree": 18, "disagree": 0, "too_close_to_tell": 3}, "mean_difference": -0.00857, "mean_absolute_difference_as_percent_of_the_mean_size": 8.3, "mean_absolute_difference_in_changes_between_members_as_percent_of_their_mean_size": 11.4}, "rev-vdW-DF2 against r²SCAN+rVV10": {"on_each_member's_sign": {"agree": 7, "disagree": 0}, "on_each_pair's_order": {"agree": 18, "disagree": 0, "too_close_to_tell": 3}, "mean_difference": 0.0, "mean_absolute_difference_as_percent_of_the_mean_size": 13.8, "mean_absolute_difference_in_changes_between_members_as_percent_of_their_mean_size": 17.9}}}]}